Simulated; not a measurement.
{"formula": "Ti3Ni2Ir2", "space_group": "C2/m", "property": "Mössbauer parameters", "of": {"nucleus": "193Ir"}, "method": {"name": "r²SCAN", "program": "dft", "known_error": "These runs use's own PAW data, which differ from the ground state's."}, "notes": ["Spin–orbit coupling is left out, which can move the gradients at and beside Ir. In our tests it moved some heavy elements' by next to nothing, and Bi's in Bi₂Se₃ by over half.", "Where the asymmetry is near 1, the signs and Vzz's axis say little."], "structure": {"cell": {"a": 8.095, "b": 3.91, "c": 6.201, "beta": 101.11}, "sites": [["Ti", "2a", 0, 0, 0], ["Ti", "4i", 0.4012, 0, 0.3006], ["Ni", "4i", 0.1375, 0, 0.4335], ["Ir", "4i", 0.3021, 0, 0.8555]], "relaxed_in": "r²SCAN", "starting_structure": "a calculated one from the Alexandria database"}, "values": {"sites": {"Ir": {"isomer_shift_mm_per_s": 1.56, "quadrupole_splitting_mm_per_s": 2.45, "Vzz_1e21_V_per_m2": 14.1, "asymmetry": 0.89, "Vzz_axis": "at 50° to its shortest bond (to Ti)"}}}, "ground_state": {"method": "r²SCAN", "program": "dft", "energy_above_hull_meV_per_atom": 106, "magnetic_order": "none"}, "notes_on_the_results": {"notes": ["The parameters are for atoms at rest. Velocities are for the γ ray of 73 keV. The splitting has the sign of eQVzz, for the ground level's tabulated quadrupole moment Q of +751 mb (Stone, IAEA, INDC(NDS)-0833, 2021).", "By Löwdin's projections in the DFT code, Ir's d orbitals hold 8.03 electrons, and dxy + dx²−y² − (dxz + dyz)/2 − dz² is −0.03, with z along the axis of Vzz. These counts move charge from anions to cations, so they compare only between sites with like neighbours, and to about 0.03 electron. A positive imbalance makes Vzz more positive, but uneven p orbitals, which aren't counted, often outweigh it.", "The isomer shift is against Ir metal, from the density at the nucleus by a straight line that is fitted to the measured shifts of 7 sites. So few sites make the known error itself unsure, and five of them are complex ions, which we calculated in salts of our own choice."]}, "run_times": {"this_property": ["r²SCAN single point with electric field gradients (7 atoms, 4,500 k-points): 89 s on 16 vCPUs (Intel Xeon).", "r²SCAN single point with electric field gradients on a coarser k-mesh as a check (7 atoms, 1,920 k-points): 73 s on 4 vCPUs (Intel Xeon).", "r²SCAN single point (7 atoms, 972 k-points): 13 s on 16 vCPUs (AMD EPYC).", "Together these used 32 vCPU-minutes."]}}